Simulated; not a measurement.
{"material": "amorphous SiZrO₄ on GaSb", "family": "amorphous insulators on silicon, germanium and other cubic channels", "design": {"channel": "GaSb", "host": "Si", "guest": "Zr", "share": 0.5, "nitrogen": 0}, "what": "one cell of amorphous SiZrO₄", "formula": "Zr18O72Si18", "method": "Quenched from the melt with the learned potential PET-MAD, which also gave the vibrations, and relaxed with its cell in r²SCAN (our DFT code). The gap with vibrations is from one snapshot, so its difference from the gap at rest is noisy. A gap is at Γ. It passes over one filled level for every 20 anions, and up to as many empty ones that are spread over fewer than ten atoms. The optical permittivity is from r²SCAN in VASP.", "check_against_measurements": {"summary": "This method failed its check, against internal photoemission from one group on 12 channels and photoemission from seven groups on silicon. Between channels, a change in the insulator's conduction edge over the channel's valence edge was 0.68 eV off (root mean square), where 0.5 was allowed and predicting no change gives 0.70. A change of insulator was 0.69 eV off for electrons, against 0.64, and 0.87 for holes, against 0.92. Without silica, both were about twice as far off as predicting no change. Against internal photoemission, the conduction edges of insulators other than silica lay 0.5 eV too low on silicon, on average, and 0.5 eV too high on germanium. Barriers for holes were 0.7 eV too high on average, and Al₂O₃'s and HfO₂'s on silicon 0.9 to 2.3 eV too high. Nine of the alloy channels weren't compared, SiGe among them. The channel's gap, which the barrier for electrons subtracts, is unchecked, as are the density, the permittivity and the bonds.", "properties": {}}, "caveats": ["By our own rule, a cell is partly crystallised if its cations' strongest Bragg peak is over half a perfect crystal's. Glassy ones have 0.15 to 0.4 of it, and some lie between.", "The hybrid's gaps of these glasses can miss those of real films by about 2 eV either way. Silica's is 9.9 eV against a measured 8.9 (Afanas'ev and Stesmans, 2000)."], "quench_ps": 14.1, "partly_crystallised": false, "density_g_cm3": 3.477, "optical_permittivity_zz": 3.059, "gap_ev": {"r2scan": 4.952, "hse06": 6.082, "dielectric_dependent_pbe0": 7.624, "dielectric_dependent_pbe0_with_vibrations": 7.073}, "cations": {"Si": {"anions_around": 4.0, "median_bond_angstrom": 1.623}, "Zr": {"anions_around": 5.833, "median_bond_angstrom": 2.09}}, "largest_force_left_ev_angstrom": 0.04, "structure_from_learned_potential": {"lattice_angstrom": [[11.63, 0.0, 0.0], [0.0, 11.63, 0.0], [0.0, 0.0, 11.63]], "sites_fractional": [["Zr", 0.98, 0.8051, 0.4977], ["Si", 0.0406, 0.9393, 0.2418], ["Zr", 0.0195, 0.4286, 0.1239], ["O", 0.9762, 0.1795, 0.4297], ["Si", 0.9257, 0.0956, 0.5278], ["O", 0.4127, 0.0049, 0.8466], ["Si", 0.6058, 0.4813, 0.1045], ["O", 0.6301, 0.7074, 0.5276], ["O", 0.4438, 0.7018, 0.998], ["O", 0.9808, 0.6335, 0.8158], ["O", 0.6251, 0.3421, 0.83], ["Zr", 0.585, 0.4949, 0.7457], ["O", 0.6352, 0.0522, 0.6813], ["O", 0.3007, 0.5276, 0.9157], ["O", 0.1162, 0.4723, 0.2779], ["O", 0.8982, 0.5198, 0.257], ["O", 0.0625, 0.8367, 0.3351], ["O", 0.1372, 0.6318, 0.6482], ["Si", 0.0474, 0.1866, 0.3111], ["Zr", 0.9586, 0.6676, 0.9898], ["Si", 0.712, 0.5926, 0.5295], ["Si", 0.8442, 0.4489, 0.3685], ["O", 0.6783, 0.9694, 0.465], ["O", 0.1641, 0.4183, 0.7036], ["Zr", 0.3165, 0.8857, 0.5772], ["O", 0.2185, 0.0347, 0.729], ["O", 0.1049, 0.8881, 0.1288], ["Si", 0.3987, 0.571, 0.003], ["Zr", 0.3063, 0.3435, 0.6088], ["O", 0.0912, 0.2, 0.818], ["O", 0.5347, 0.4365, 0.2161], ["O", 0.7445, 0.5529, 0.3968], ["O", 0.0383, 0.6397, 0.4408], ["O", 0.4998, 0.9435, 0.0576], ["O", 0.1367, 0.8518, 0.5764], ["Zr", 0.0763, 0.6603, 0.2653], ["O", 0.9319, 0.4308, 0.4738], ["Zr", 0.7888, 0.3821, 0.9081], ["O", 0.8337, 0.7776, 0.3805], ["Zr", 0.785, 0.2389, 0.1806], ["Zr", 0.7849, 0.6776, 0.2497], ["O", 0.5703, 0.1605, 0.4989], ["O", 0.37, 0.0339, 0.5107], ["O", 0.9026, 0.4906, 0.0062], ["O", 0.7971, 0.1414, 0.556], ["Zr", 0.48, 0.2434, 0.8199], ["Zr", 0.2052, 0.3878, 0.8722], ["O", 0.0686, 0.8047, 0.9242], ["O", 0.8439, 0.2267, 0.0101], ["O", 0.192, 0.2166, 0.6064], ["O", 0.8292, 0.621, 0.5975], ["Zr", 0.099, 0.7637, 0.74], ["O", 0.6267, 0.939, 0.88], ["O", 0.813, 0.7347, 0.9325], ["O", 0.549, 0.1439, 0.9437], ["O", 0.5204, 0.4929, 0.9896], ["O", 0.9072, 0.9643, 0.224], ["O", 0.3277, 0.2758, 0.8827], ["O", 0.2378, 0.694, 0.2723], ["O", 0.6495, 0.6125, 0.1364], ["O", 0.097, 0.0623, 0.2747], ["Si", 0.4115, 0.4906, 0.2496], ["O", 0.6877, 0.825, 0.2116], ["O", 0.7081, 0.8413, 0.6994], ["Si", 0.1282, 0.1398, 0.6988], ["Zr", 0.5388, 0.7891, 0.1138], ["Si", 0.5893, 0.771, 0.6472], ["O", 0.8241, 0.0239, 0.8041], ["O", 0.2073, 0.4369, 0.4788], ["O", 0.3578, 0.5457, 0.1338], ["O", 0.5846, 0.6697, 0.7436], ["O", 0.723, 0.0998, 0.2401], ["O", 0.4777, 0.847, 0.6371], ["Si", 0.3601, 0.7141, 0.3333], ["Zr", 0.9262, 0.1452, 0.8751], ["Si", 0.2833, 0.9589, 0.8292], ["O", 0.8778, 0.2964, 0.8008], ["O", 0.7769, 0.3393, 0.3204], ["O", 0.3424, 0.7766, 0.454], ["O", 0.9688, 0.2562, 0.2143], ["O", 0.1122, 0.3549, 0.0088], ["O", 0.4212, 0.1918, 0.6664], ["O", 0.0071, 0.0916, 0.6426], ["O", 0.2238, 0.963, 0.9527], ["O", 0.0068, 0.0243, 0.9715], ["O", 0.6415, 0.4875, 0.5879], ["Si", 0.4345, 0.1553, 0.5287], ["Si", 0.0965, 0.9245, 0.9951], ["Si", 0.7045, 0.9678, 0.7689], ["Zr", 0.82, 0.6899, 0.7671], ["O", 0.0836, 0.5892, 0.0979], ["O", 0.7, 0.3817, 0.0802], ["O", 0.42, 0.587, 0.3496], ["O", 0.3292, 0.389, 0.2883], ["O", 0.1608, 0.2602, 0.3348], ["O", 0.9143, 0.9689, 0.4702], ["Si", 0.2047, 0.3889, 0.3447], ["Si", 0.521, 0.0089, 0.9386], ["O", 0.3778, 0.2684, 0.472], ["O", 0.4308, 0.4117, 0.719], ["Si", 0.6716, 0.0796, 0.5473], ["O", 0.7506, 0.5281, 0.8148], ["Zr", 0.7657, 0.9443, 0.318], ["Zr", 0.066, 0.5069, 0.5624], ["O", 0.4437, 0.7851, 0.2478], ["O", 0.9425, 0.803, 0.6749], ["O", 0.2711, 0.8352, 0.7632], ["O", 0.923, 0.7208, 0.1633]]}, "structure_after_r2scan": {"lattice_angstrom": [[11.646, -0.09, -0.546], [-0.09, 11.638, -0.082], [-0.546, -0.082, 11.655]], "sites_fractional": [["Zr", 0.9827, 0.8106, 0.4938], ["Si", 0.0391, 0.9419, 0.242], ["Zr", 0.0212, 0.4294, 0.1335], ["O", 0.9843, 0.1849, 0.4321], ["Si", 0.9209, 0.1018, 0.5169], ["O", 0.4045, 0.0106, 0.8401], ["Si", 0.5924, 0.469, 0.1035], ["O", 0.6266, 0.7149, 0.5147], ["O", 0.4261, 0.6759, 0.9968], ["O", 0.9904, 0.6325, 0.8199], ["O", 0.6322, 0.3488, 0.826], ["Zr", 0.6006, 0.4866, 0.7129], ["O", 0.6535, 0.0452, 0.6566], ["O", 0.2628, 0.5111, 0.9205], ["O", 0.124, 0.4771, 0.292], ["O", 0.8944, 0.5152, 0.2524], ["O", 0.0649, 0.8425, 0.3385], ["O", 0.143, 0.6302, 0.66], ["Si", 0.0502, 0.1924, 0.3168], ["Zr", 0.97, 0.6722, 0.991], ["Si", 0.7053, 0.5984, 0.5078], ["Si", 0.8375, 0.4527, 0.3607], ["O", 0.6685, 0.9771, 0.4347], ["O", 0.133, 0.4073, 0.6965], ["Zr", 0.3247, 0.8776, 0.5837], ["O", 0.1781, 0.0102, 0.7627], ["O", 0.1093, 0.8895, 0.1383], ["Si", 0.3735, 0.5477, 0.0048], ["Zr", 0.2944, 0.3365, 0.6408], ["O", 0.0878, 0.2002, 0.8242], ["O", 0.5341, 0.4337, 0.22], ["O", 0.7405, 0.5597, 0.3777], ["O", 0.0394, 0.6474, 0.4412], ["O", 0.5114, 0.9321, 0.0333], ["O", 0.1443, 0.8468, 0.5782], ["Zr", 0.0826, 0.6664, 0.2731], ["O", 0.9258, 0.437, 0.4725], ["Zr", 0.7942, 0.3855, 0.9107], ["O", 0.8344, 0.7771, 0.3692], ["Zr", 0.7798, 0.2394, 0.1767], ["Zr", 0.7871, 0.6754, 0.2333], ["O", 0.5572, 0.1622, 0.4985], ["O", 0.3703, 0.0348, 0.5478], ["O", 0.902, 0.4965, 0.0118], ["O", 0.7929, 0.1498, 0.529], ["Zr", 0.4782, 0.277, 0.8478], ["Zr", 0.1599, 0.3727, 0.8677], ["O", 0.0728, 0.8121, 0.9277], ["O", 0.8396, 0.2285, 0.0136], ["O", 0.2004, 0.191, 0.6328], ["O", 0.8233, 0.6233, 0.5865], ["Zr", 0.1057, 0.7638, 0.7452], ["O", 0.6279, 0.9662, 0.8618], ["O", 0.8217, 0.7291, 0.9228], ["O", 0.5391, 0.1533, 0.9547], ["O", 0.4877, 0.4582, 0.9932], ["O", 0.9043, 0.9588, 0.2128], ["O", 0.3042, 0.2969, 0.8365], ["O", 0.2442, 0.6971, 0.274], ["O", 0.6379, 0.6031, 0.1228], ["O", 0.0934, 0.0676, 0.2794], ["Si", 0.4174, 0.493, 0.2567], ["O", 0.686, 0.8178, 0.1939], ["O", 0.7171, 0.8408, 0.7019], ["Si", 0.1184, 0.1269, 0.712], ["Zr", 0.5271, 0.7808, 0.1034], ["Si", 0.5991, 0.7675, 0.641], ["O", 0.8335, 0.0272, 0.8119], ["O", 0.2127, 0.4378, 0.4978], ["O", 0.3451, 0.5277, 0.1372], ["O", 0.611, 0.6594, 0.7278], ["O", 0.7228, 0.0974, 0.2272], ["O", 0.4847, 0.8354, 0.6502], ["Si", 0.3734, 0.7275, 0.3266], ["Zr", 0.9316, 0.1492, 0.8954], ["Si", 0.2813, 0.9498, 0.8439], ["O", 0.8922, 0.3018, 0.8178], ["O", 0.7689, 0.3391, 0.3151], ["O", 0.3605, 0.7917, 0.4472], ["O", 0.9659, 0.2621, 0.2204], ["O", 0.093, 0.3426, 0.0177], ["O", 0.4525, 0.1986, 0.696], ["O", 0.9958, 0.0924, 0.6404], ["O", 0.2458, 0.9491, 0.9745], ["O", 0.0341, 0.0362, 0.983], ["O", 0.6348, 0.4886, 0.5519], ["Si", 0.4363, 0.1593, 0.5573], ["Si", 0.1135, 0.9271, 0.0056], ["Si", 0.7123, 0.9727, 0.761], ["Zr", 0.8287, 0.6831, 0.7577], ["O", 0.088, 0.5883, 0.1088], ["O", 0.6899, 0.378, 0.0755], ["O", 0.4437, 0.6056, 0.3392], ["O", 0.3422, 0.4026, 0.3207], ["O", 0.1673, 0.2663, 0.3415], ["O", 0.9087, 0.9739, 0.4574], ["Si", 0.2161, 0.3945, 0.363], ["Si", 0.5233, 0.0167, 0.9272], ["O", 0.3628, 0.2665, 0.5066], ["O", 0.4378, 0.4288, 0.7197], ["Si", 0.6683, 0.0821, 0.5251], ["O", 0.7672, 0.5182, 0.7959], ["Zr", 0.7658, 0.9437, 0.3042], ["Zr", 0.0683, 0.5096, 0.5597], ["O", 0.4406, 0.8004, 0.2354], ["O", 0.9495, 0.8, 0.6671], ["O", 0.28, 0.8276, 0.7745], ["O", 0.928, 0.7182, 0.162]]}, "run_times": ["r²SCAN and HSE06 on the channel's crystal in our DFT code (8 atoms): 64 s on 16 vCPUs (AMD EPYC).", "melt, quench and vibrations of the glass with PET-MAD, 6 runs (108 atoms): 3,154 to 3,234 s each on 4 vCPUs (AMD EPYC).", "r²SCAN relaxation of the glass in our DFT code, 6 runs (108 atoms): 109 to 678 s each on 16 vCPUs (AMD EPYC, Intel Xeon).", "levels of the glass in our DFT code, once with HSE06 and twice with dielectric-dependent PBE0, 6 runs (108 atoms): 219 to 726 s each on 16 vCPUs (AMD EPYC, Intel Xeon).", "melt and quench of the insulator on the channel with PET-MAD, 10 runs (262 atoms): 1,162 to 1,742 s each on 16 vCPUs (AMD EPYC).", "r²SCAN relaxation of the stack in our DFT code, 10 runs (262 atoms): 346 to 1,189 s each on 16 vCPUs (AMD EPYC, Intel Xeon)."]}